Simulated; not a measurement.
{"formula": "HfTiMn2", "space_group": "Fm-3m", "property": "plasma frequency and Fermi velocity", "method": {"name": "r²SCAN", "program": "The DFT code and BoltzTraP2 26.3.1", "known_error": "In our tests on 28 metals, its plasma frequencies missed the measured ones by 13% in the median and were mostly too high, most of all in the magnets Fe and FeSn, at 1.7 and 2.6 times the measured."}, "notes": ["BoltzTraP2 interpolated the bands from 256 irreducible k-points. The sums over the Fermi surface are at 300 K, without spin–orbit coupling. The plasma frequency is Drude's, unscreened. All electrons are taken to have one mean free path λ, which isn't calculated. Correlations that make electrons heavier are left out.", "These are the figures of the magnetic order that is given, and can change much with that order.", "The remaining notes are on the crystal's structure and ground state.", "r²SCAN can give a metal moments that are too large, or that the real one lacks, and can choose the wrong order.", "r²SCAN's large moments on Mn made several metals' volumes over 5% too large in our tests."], "values": {"plasma_frequency_eV": 5.69, "rms_fermi_velocity_1e5_m_per_s": 3.87, "resistivity_times_mean_free_path_1e-16_ohm_m2": 7.08, "spin_polarisation_of_current_percent": 31}, "structure": {"cell": {"a": 6.387}, "sites": [["Hf", "4a", 0, 0, 0], ["Ti", "4b", 0.5, 0.5, 0.5], ["Mn", "8c", 0.25, 0.25, 0.25]], "relaxed_in": "r²SCAN", "starting_structure": "a calculated one from the Alexandria database"}, "ground_state": {"method": "r²SCAN", "program": "dft", "energy_above_hull_meV_per_atom": 101, "magnetic_order": "ferrimagnetic"}, "notes_on_the_results": {"notes": ["The mean plasma frequency is 4.59 eV for the majority spin and 3.35 eV for the minority spin, which add in squares. In these sums the two spins have 0.28 and 1.06 states per eV and atom, with root-mean-square velocities of 6.83 and 2.56 × 10⁵ m/s. With one relaxation time, the current's spin polarisation is 31%, in favour of the majority spin."]}, "run_times": {"this_property": ["r²SCAN single point with band energies, 3 runs (4 atoms, 15×15×15 k-mesh, spin-polarised): from 39 s (bands at 47 k-points) to 46 s (bands at 256 k-points) on 4 vCPUs (Intel Xeon), summing to 2.2 min.", "r²SCAN single point with band energies, 2 runs (4 atoms, 15×15×15 k-mesh, bands at 320 k-points, spin-polarised): 11 to 19 s each on 16 vCPUs (Intel Xeon).", "BoltzTraP2, band interpolation and Boltzmann transport, 3 runs (4 atoms): from 17 s (11 bands, 120 irreducible k-points) to 18 s (11 bands, 256 irreducible k-points) on 4 vCPUs (Intel Xeon), summing to 53 s.", "Together these used 20 vCPU-minutes."]}}